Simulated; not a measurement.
{"material": "amorphous Si₆₉Ca₃₁ oxynitride with 45% N", "nominal_atomic_percent": {"Ca": 13.03, "N": 26.09, "O": 31.89, "Si": 29.0}, "how_its_cells_were_made": "The learned potential PET-MAD-S 1.6 cooled 6 melts of about 100 atoms (starting temperature 3600 to 4100 K) at 80 to 90 K/ps, with its pressure corrected to DFT's, to 45% of their starting temperature, and then to 300 K in a few ps. VASP, in r²SCAN+rVV10 without spin, then relaxed each glass's atoms and volume at 0 K. Springs kept the hot anions from pairing. So fast a quench leaves more disorder than a real glass has, and the composition may really crystallise or unmix.", "cell": "Number 1 of 6. One cell's values scatter about the glass's.", "atoms_in_the_cell": {"Ca": 13, "N": 26, "O": 32, "Si": 29}, "structure": {"method": "A learned potential's quench, last relaxed in r²SCAN+rVV10 by our DFT code.", "cubic_cell_side_angstrom": 10.892, "positions_angstrom": {"Ca": [[9.29, 2.43, 3.46], [2.54, 9.91, 9.65], [4.83, 1.16, 0.83], [5.81, 5.11, 10.84], [2.5, 4.55, 6.68], [2.03, 1.4, 4.02], [4.86, 6.46, 3.95], [6.01, 4.55, 6.8], [1.09, 5.33, 3.68], [9.93, 4.67, 8.62], [6.71, 10.1, 9.2], [8.92, 8.88, 3.73], [4.36, 0.92, 6.63]], "N": [[8.14, 3.04, 8.53], [10.86, 9.36, 2.63], [5.56, 4.12, 4.62], [7.43, 1.26, 10.68], [3.07, 7.93, 3.46], [2.17, 0.62, 7.65], [1.39, 7.28, 5.49], [10.7, 5.33, 0.04], [10.07, 7.31, 7.07], [9.72, 4.52, 2.44], [2.29, 10.08, 5.27], [6.36, 7.54, 10.74], [2.15, 4.45, 1.72], [10.67, 10.87, 0.24], [9.4, 9.44, 8.8], [8.21, 9.56, 0.45], [9.84, 2.67, 10.89], [10.4, 1.04, 8.64], [8.15, 0.32, 6.96], [7.84, 5.97, 6.32], [6.78, 8.57, 2.68], [4.72, 10.02, 10.41], [10.77, 8.24, 0.0], [8.71, 6.97, 1.44], [0.67, 3.21, 7.45], [3.78, 2.59, 2.95]], "O": [[9.06, 6.78, 9.53], [3.42, 2.64, 5.67], [7.61, 8.76, 5.68], [10.71, 10.48, 6.44], [1.43, 1.93, 9.88], [9.06, 2.66, 6.03], [2.19, 9.29, 1.17], [0.44, 1.29, 2.55], [6.51, 0.27, 2.03], [5.1, 4.79, 2.1], [4.18, 7.76, 1.12], [4.32, 3.28, 0.27], [10.39, 4.94, 6.0], [7.37, 7.96, 7.97], [3.09, 4.89, 4.55], [0.42, 2.95, 4.68], [2.42, 5.94, 10.41], [6.36, 10.64, 4.56], [4.38, 10.1, 2.64], [1.42, 8.95, 7.72], [7.23, 5.57, 3.2], [7.24, 2.95, 2.63], [8.98, 0.42, 2.29], [4.06, 5.23, 8.34], [5.73, 10.13, 7.1], [3.84, 7.75, 9.36], [8.07, 4.23, 0.04], [9.47, 6.63, 4.18], [1.08, 6.86, 1.76], [5.43, 7.07, 6.09], [1.72, 6.43, 8.03], [6.33, 2.23, 6.72]], "Si": [[10.6, 0.01, 1.99], [6.34, 4.13, 3.15], [8.76, 5.86, 2.8], [0.92, 7.51, 7.06], [3.48, 8.8, 2.13], [4.01, 3.5, 4.39], [7.34, 8.11, 1.11], [7.87, 2.09, 7.13], [9.66, 10.76, 7.68], [0.77, 8.45, 1.49], [7.82, 0.26, 1.08], [6.93, 7.39, 6.46], [10.8, 1.43, 10.28], [9.82, 6.82, 0.11], [10.61, 3.29, 6.06], [1.46, 10.31, 6.71], [2.22, 8.5, 4.73], [6.0, 10.0, 3.06], [9.64, 4.15, 0.8], [8.2, 2.66, 10.16], [3.68, 3.75, 1.7], [1.07, 1.76, 8.23], [3.1, 6.34, 9.01], [9.74, 9.56, 10.5], [9.39, 6.22, 5.84], [1.46, 5.54, 0.74], [8.97, 7.86, 8.29], [4.87, 8.35, 10.61], [6.94, 10.24, 6.08]]}}, "density": {"method": "The volume that VASP's r²SCAN+rVV10 gave after the learned potential's quench.", "known_error": "It was 4% from the measured density (root mean square) in 45 oxide glasses and dense films.", "g_per_cm3": 2.84}, "thermal_conductivity": {"method": "Calculated by the harmonic theory of Allen and Feldman, in r²SCAN+rVV10 without spin, by our plane-wave PAW DFT code. That relaxed the cell's atoms again at its volume, to 0.003 eV/Å, and found its force constants by perturbation theory, at 500 eV and Γ. They were interpolated to 4×4×4 wavevectors, with the long-ranged forces of the Born charges. A mode's diffusivity sums its couplings to the others by the heat flux, and we gave that sum's delta function a Gaussian's standard deviation of 1.4 meV, which is four spacings of the lower half of the modes. The modes have Bose–Einstein statistics, and the structure is frozen at every temperature. Anharmonicity, the long free paths of sound waves, any electrons' heat and a film's interfaces are left out.", "known_error": "It usually reads low, and it failed its check on films. For about 55 bulk oxide glasses at room temperature, it gave a median 0.8 of the measured value, and 0.65 to 1.1 for eight in ten. About a quarter of those were measured as diffusivities, which we multiplied by our own heat capacities. For 19 oxide and nitride films the median was 0.8 too, but that range was 0.5 to 1.6, and it predicted the changes between one laboratory's films no better than assuming none. In–Zn and In–Ga–Zn oxides read 0.45 to 0.75, and no oxide of Hf or Zr could be checked. Other temperatures are nearly unchecked, and the cold values can be much lower still, as Si₃N₄'s was at 100 K.", "at_300_k_w_per_m_k": 0.899, "along_x_y_and_z_at_300_k_w_per_m_k": [0.849, 0.9, 0.947], "by_temperature_w_per_m_k": {"100 K": 0.424, "150 K": 0.608, "200 K": 0.738, "250 K": 0.83, "300 K": 0.899, "400 K": 0.99, "500 K": 1.04, "600 K": 1.08}}, "dielectric_response": {"method": "Perturbation theory in r²SCAN+rVV10 by our DFT code, on a shifted 2×2×2 mesh, with the ions' part from the harmonic modes at Γ. One soft mode can dominate that part in a cell.", "known_error": "These weren't themselves checked against measurements. In 356 oxide cells both constants were a median 2% above those of a method in VASP, whose static constant erred by about 25% against measured oxides. That one was 1.6 to 1.8 times too high for five of nine films with much La or Zr, and only 0.4 to 0.6 of the four highest measured constants, those of Nb₂O₅, SrTa₂O₆, LaLuO₃ and a bismuth borate.", "electronic_dielectric_constant": 3.22, "static_dielectric_constant": 9.16, "mean_born_charges_e": {"Ca": 2.4, "N": -2.23, "O": -1.92, "Si": 3.04}}, "run_times": ["r²SCAN+rVV10 relaxation, perturbation theory with a field and Allen–Feldman sums in our DFT code (100 atoms): 392 s on 16 vCPUs (AMD EPYC)."]}